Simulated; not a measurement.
{"fragment": "H", "formula": "H", "covered_by": "Cl*, 9 in the cell, or 7.8 a nm²", "face": "NiSi₂(111)", "about": "Part of a network of reactions for the thermal atomic layer deposition of NiSi2 on itself. The slab was cut from the crystal at rev-vdW-DF2's lattice (a = 5.437 Å), and is 10.9 Å thick, with its lowest 50% of atoms held and Si outermost. In rev-vdW-DF2 it had the lowest surface energy of 18 endings of 9 low-index faces that aren't polar, each in its smallest cell, at chemical potentials midway between those of the film's equilibria with its two neighbouring solids. In rev-vdW-DF2's tests of this slab with Cl, CO and an adatom, a finer k-mesh than the energies' moved an energy of adsorption by up to 0.02 eV (2.5%), a wider cell (where the site was the same) by 0.009 eV (1.1%), and more held layers by 0.01 eV (1.2%), where the percentages are of those energies' mean size.", "method": "Plane-wave PAW DFT in our DFT code. rev-vdW-DF2 made the structures and vibrations, from starts that learned potentials proposed, and r²SCAN+rVV10, optB88-vdW and RPBE are single points on those structures. optB88-vdW is close kin to rev-vdW-DF2, so their agreement shows little. RPBE has no dispersion, so it binds large fragments too weakly, to the slab and to each other. A star marks what is adsorbed. Energies are electronic, with no zero-point energy unless they say so. PET-MAD ran with D3 dispersion. The slab is Ni36Si72, with its lowest 54 atoms held, in a cell of 1.15 nm² by 27.5 Å, with a dipole correction. Its k-mesh is 2×2 shifted for structures and 3×3 shifted for energies, which are extrapolated from a Gaussian smearing of 0.2 eV. Each energy had a search for lower electronic states. rev-vdW-DF2's also tested for a magnet, and the other methods have spin only where it found one. In a bond or a structure the slab's atoms are marked (s) and the layer's (l), and z is from the slab's highest atom under the layer alone. Atoms count as bonded within 1.22 times the sum of their covalent radii plus 0.1 Å, and hollows of different stacking aren't told apart. Wavenumbers are with the slab held still, so by the reduced mass the stretch of a bond to one of its atoms is too low, by up to about half where that atom is much the lighter. The layer is held still too, so the stretch of a heavy atom's bond to one of its light atoms can be several times too low. The layer's copies are spectators, and whatever the equation names is added to them. Every structure has that same count, which stay whole on the slab but are arranged anew, and its energy is taken against the layer alone, as its own search arranged it, which needn't be the lowest way. What is added can squeeze the spectators into the rest of a small cell, which can cost more than on a wide face at this coverage. Only a metal atom that is added, bare or in a complex, may bond to spectators, and not if one of its ligands is their like. Any other bond to one counts as another species, and so as another step. Whether such a layer would form, or last at a process's temperature, isn't tested here.", "the_layer_alone_in_rev-vdW-DF2": {"copies_by_their_bonds": {"Cl to 1 Si": 9}}, "known_errors": ["Against 9 binding energies of H, O and small molecules on Ru, Rh and Ir, derived from measurements, the mean absolute error was 0.33 eV (29% of the mean size) in rev-vdW-DF2, 0.49 (43%) in r²SCAN+rVV10, 0.33 (29%) in optB88-vdW and 0.29 (25%) in RPBE. In rev-vdW-DF2, all of them were too strong. RPBE's error is mostly that of NH₃ and two alkanes, which it binds too weakly or not at all. In rev-vdW-DF2, 7 differences between them of over 0.2 eV (0.61 on average) were 25% off, and 100% had the right sign. So rev-vdW-DF2 missed our pass mark (0.2 eV and 25%, with differences under 50% off and 85% right in sign). Trends between faces are barely tested. No measured case had a halogen, a precursor or a large ligand, or was on Mo or a compound.", "That check is of clean faces. Among spectators only two values were checked, water's binding among O on Ru and CO's barrier to burning among O on Rh (with 0.44 of a layer, against the measured 0.5), and the mean absolute error was 0.18 eV (20% of the mean size) in rev-vdW-DF2, 0.33 (37%) in r²SCAN+rVV10, 0.18 (21%) in optB88-vdW and 0.27 (30%) in RPBE. These are too few for a pass.", "A lower arrangement may exist. A fragment that is no step's reactant has seldom had such a start.", "Of 161 random states and tops on covered faces, a search twice as long from another seed found one lower by over 0.1 eV for 29 (18%), by 1.12 eV at most, and only a higher one for 25. It found one for 1 of the 2 that had none.", "In 14 random cases with no spin in the narrower cells, VASP's r²SCAN+rVV10 gave the saddles' heights over their two ends within 0.008 eV of this program's on average (1.0% of their mean size), and 0.04 eV at worst."], "search": "The learned potential PET-MAD relaxed 65 starts, and then 32 changes to the lowest. Some were set aside, as it bonded to a spectator (9 starts). Another learned potential relaxed the lowest again. DFT relaxed 3 of the proposed structures.", "reaction": "0.5 H2(g) → H*", "its_energy_eV": {"covered": {"rev-vdW-DF2": 0.14, "r²SCAN+rVV10": 0.09, "optB88-vdW": 0.17, "RPBE": 0.27, "range": "0.18 eV, 107% of their mean size (0.08 eV without RPBE)", "signs": "agree"}, "clean": {"rev-vdW-DF2": -0.28, "r²SCAN+rVV10": -0.42, "optB88-vdW": -0.3, "RPBE": -0.22}}, "rise_from_the_clean_face_eV": {"rev-vdW-DF2": 0.42, "r²SCAN+rVV10": 0.5, "optB88-vdW": 0.47, "RPBE": 0.49, "range": "0.08 eV, 17% of their mean size (0.08 eV without RPBE)", "signs": "agree"}, "in_rev-vdW-DF2": {"bonded": "H to 1 Ni and 1 Si", "bonded_on_the_clean_face": "H to 1 Si", "bonds_to_the_slab_Å": {"H1–Ni(s)": [1.54], "H1–Si(s)": [1.76]}, "bader_charge_e": -0.35, "work_function_eV": {"the_layer_alone": 5.79, "with_it": 5.76}, "wavenumbers_cm-1": "462 881 1747", "to_the_nearest_spectators_Å": ["H1–Cl(l) 2.53", "H1–Cl(l) 2.99", "H1–Cl(l) 3.00"], "structure_Å": "H1 0.00 0.00 0.63; Ni(s) 0.53 0.32 -0.79; Si(s) -1.48 -0.84 0.17; Cl(l) -1.70 -0.96 2.24; Cl(l) 2.50 -0.78 2.07; Cl(l) 0.56 2.58 2.06"}, "run_times": ["a search for a fragment's layers with the learned potential PET-MAD (126 atoms): 3,204 s on 16 vCPUs (AMD EPYC).", "anneals by molecular dynamics, and relaxations with a learned potential, and not DFT (117 atoms): 28 s on one shared H100.", "relaxations with a learned potential, and not DFT, 2 runs (117 to 118 atoms): 1 s each on one shared H100.", "rev-vdW-DF2 relaxation of a slab in our DFT code, 5 runs (117 to 118 atoms): 71 to 222 s each on 16 vCPUs (AMD EPYC, Intel Xeon).", "rev-vdW-DF2 single point on a slab in our DFT code, with a search for lower electronic states, 3 runs (117 to 118 atoms): 46 to 485 s each on 16 vCPUs (AMD EPYC, Intel Xeon).", "a search for a fragment's poses with the learned potential PET-MAD (109 atoms): 85 s on 16 vCPUs (AMD EPYC).", "a search for a fragment's poses among spectators with the learned potential PET-MAD (118 atoms): 557 s on 16 vCPUs (Intel Xeon).", "r²SCAN+rVV10 single point on a slab in our DFT code, with a search for lower electronic states, 2 runs (117 to 118 atoms): 194 to 304 s each on 16 vCPUs (AMD EPYC).", "optB88-vdW single point on a slab in our DFT code, with a search for lower electronic states, 2 runs (117 to 118 atoms): 60 to 90 s each on 16 vCPUs (AMD EPYC).", "RPBE single point on a slab in our DFT code, with a search for lower electronic states, 2 runs (117 to 118 atoms): 37 to 68 s each on 16 vCPUs (AMD EPYC).", "rev-vdW-DF2 force constants of an adsorbate by finite differences in our DFT code (118 atoms): 104 s on 16 vCPUs (AMD EPYC)."]}